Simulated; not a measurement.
{"formula": "Ac3AuO6", "space_group": "P2/m", "property": "relaxed structure and formation energy", "method": {"name": "r²SCAN", "program": "dft", "known_error": "On oxides and halides in our tests, it missed measured formation enthalpies by 0.07 eV per atom and volumes by 1% on average."}, "notes": ["A learned potential took the relaxation's first steps, and DFT finished it. No distortion of lower symmetry was looked for, except any that an order of spins or orbitals brings, so the crystal may be unstable against one.", "The values with spin–orbit coupling rest on a further run, with no atom moved. All the others leave it out.", "The hull is built from a list of measured and predicted phases of these elements, in the same method. Most of those were relaxed by a learned potential and then loosely by DFT, which in a few left the potential's cell as it was.", "In our tests the cohesive energies of 22 transition metals missed by 0.4 eV per atom on average, and a compound carries its elements' errors in proportion.", "A label such as Ac1 counts that element's sites, in the structure's order.", "The formation energy is relative to fcc Au, fcc Ac and O₂ molecules.", "Actinium has no stable isotope, so this crystal is radioactive.", "In our tests on compounds of Rh, Ir, Pd, Pt or Au with oxygen or a halogen, the gap in r²SCAN was typically 30 to 50% narrower than HSE06's, which may itself be too wide."], "values": {"formation_energy_eV_per_atom": -2.874, "energy_above_hull_meV_per_atom": 0, "cohesive_energy_eV_per_atom": 5.98, "band_gap_eV": 2.12, "gap_is_direct": false, "least_direct_gap_eV": 2.18, "density_g_per_cm3": 9.51, "volume_Å3_per_atom": 17.01, "magnetic_order": "none", "formation_energy_with_spin_orbit_eV_per_atom": -2.881, "band_gap_with_spin_orbit_eV": 2.09, "least_direct_gap_with_spin_orbit_eV": 2.14, "dimensions_of_bonding": 3, "is_polar": false, "nearest_neighbours_Å": {"Au–O": 2.02, "Ac–O": 2.42}, "neighbours": {"Au": "4 O at 2.02 Å [AuO₄ square]", "Ac1": "8 O (4 at 2.56 and 4 at 2.76 Å) [AcO₈ cube]", "Ac2": "8 O (6 at 2.42 to 2.61 and 2 at 3.09 Å), 1 Ac at 3.53 Å and 2 Au at 3.54 Å [AcO₈ cube]", "O1": "4 Ac (2 at 2.42 and 2 at 2.56 Å)", "O2": "1 Au at 2.02 Å and 4 Ac at 2.58 to 3.09 Å"}, "lowest_mixture_of_other_formulas": [{"formula": "Ac2O3", "space_group": "P-3m1", "share_of_atoms": 0.5, "formation_energy_eV_per_atom": -3.6, "structure_is_from": "the Materials Project"}, {"formula": "AcAuO3", "space_group": "Pbcm", "share_of_atoms": 0.5, "formation_energy_eV_per_atom": -2.089, "structure_is_by_analogy": true}], "energy_above_that_mixture_meV_per_atom": -30}, "structure": {"cell": {"a": 4.155, "b": 5.884, "c": 7.173, "beta": 104.05}, "sites": [["Au", "1a", 0, 0, 0], ["Ac", "1c", 0, 0, 0.5], ["Ac", "2n", 0.3874, 0.5, 0.2218], ["O", "2l", 0.5, 0.2546, 0.5], ["O", "4o", 0.1337, 0.2459, 0.8375]], "relaxed_in": "r²SCAN", "before_relaxation": {"source": "a guess, made by putting other elements into another crystal's structure, and relaxing or resizing it with learned potentials", "space_group": "P-1", "cell": {"a": 4.181, "b": 5.844, "c": 7.132, "alpha": 89.25, "beta": 76.91, "gamma": 89.8}, "sites": [["Au", "1a", 0, 0, 0], ["Ac", "1b", 0, 0, 0.5], ["Ac", "2i", 0.391, 0.496, 0.7768], ["O", "2i", 0.1241, 0.753, 0.1739], ["O", "2i", 0.1282, 0.2509, 0.1649], ["O", "2i", 0.4994, 0.2542, 0.4993]]}}, "notes_on_the_results": {"notes": ["The crystal's relaxation began in space group P-1 with 10 atoms in the primitive cell, and ended within 0.03 Å of the higher symmetry of space group P2/m.", "Through its 4 O, Au shares edges with 6 Ac, and corners with 4 Ac. Through its 8 O, Ac1 shares edges with 2 Au and 10 Ac, and corners with 4 Ac. Through its 8 O, Ac2 shares faces with 2 Ac, edges with 2 Au and 7 Ac, and corners with 2 Au and 2 Ac.", "No other structure of this formula was found to lie lower.", "No moments survive from a start with parallel spins.", "The band gap is indirect, from the zone-boundary point k = (0.5, 0.5, −0.5) to the zone-boundary point k = (0, 0.5, 0.5). The least direct gap lies at the zone-boundary point k = (0, 0.5, 0.5). Here k is in the reciprocal axes of the conventional cell."]}, "run_times": {"relaxation_and_ground_state": ["The learned potential PET-MAD, first guess at the structure, which DFT may not use (10 atoms): 13 s on 4 vCPUs (AMD EPYC).", "r²SCAN single point, 2 runs (10 atoms): 9 s (40 k-points) and 55 s (60 k-points, spin-polarised) on 4 vCPUs.", "r²SCAN relaxation, 2 runs (10 atoms): 24 s (216 k-points, 2 steps) and 48 s (60 k-points, 11 steps) on 16 vCPUs (AMD EPYC).", "r²SCAN single point with band energies (10 atoms, 60 k-points, bands at 186 k-points): 11 s on 16 vCPUs (AMD EPYC).", "r²SCAN single point with band energies, 2 runs (10 atoms, 60 k-points): 14 s (bands at 15 k-points) and 15 s (bands at 29 k-points) on 4 vCPUs (AMD EPYC).", "r²SCAN+SOC single point with band energies (10 atoms, 40 k-points, bands at 12 k-points): 30 s on 16 vCPUs (AMD EPYC).", "Together these used 37 vCPU-minutes."]}}